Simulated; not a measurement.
{"film": "amorphous In–Ga–Zn oxide (In:Ga:Zn = 5:1:3)", "defect": "an oxygen vacancy", "method": "Plane-wave PAW DFT in VASP 6.6.1, with the potentials In_d, Ga_d_GW, Zn, O and H, at 450 eV, in a periodic amorphous cell of about 72 metal atoms, made self-consistent at the one k-point (¼, ¼, ¼). Each run begins with a rough one in PBEsol, which in a charged cell gives a BRMIX warning, as it starts from neutral atoms. Every run is a single point at a structure that r²SCAN relaxed in our DFT code, in a cell that a learned potential had quenched. A defect's structure is a minimum from a search about one site. It needn't be the lowest there, nor its charge the stable one. The cell has one defect for about 100 O, and a uniform background cancels any charge. Its O are matched to the perfect film's by the least movement, which also names any vacant site, and a distance from the defect is from the nearest of that site and its H. r²SCAN and LAK are meta-GGAs, and HSE06 is a screened hybrid. A quadrupole coupling, as NMR sees it, is C_Q = eQV_zz/h, where V_zz is the largest principal value in size of the electric field gradient at the nucleus, with the atoms at rest and no spin. η is that tensor's asymmetry, from 0 to 1, and near 1 the sign of C_Q means little. Q is 2.85783 for ²H, −25.58 for ¹⁷O, 772 for ¹¹⁵In, 107 for ⁷¹Ga and 122 for ⁶⁷Zn, in mb (Pyykkö, Mol. Phys. 116, 1328, 2018), the last good to 8%. The cores are frozen, so their polarisation is left out. The atoms described are any H, any hydroxyl's O, the nearest metal to any H on metal and, where electrons are trapped, the nearby metal or pair of metals whose spheres gain most s electrons in r²SCAN. Beside an H, those must also match the metals that hold the electrons in our DFT code. If that leaves no O or no metal, the most changed one is added, which is that within 4 Å whose 1s level the defect moves most, up or down. In, Ga and Zn count as bonded to O within 2.65, 2.35 and 2.5 Å, and to H within 2.45, 2.2 and 2.25, and H to O within 1.3.", "film's_making": "The film is modelled by 6 cubic, periodic and stoichiometric cells of 168 atoms, with no surface and no hydrogen of their own. A learned potential cooled each from a melt, at 10 K/ps from 1,900 to 700 K, at no pressure. 2 more of this film's cells were dropped for beginning to crystallise. r²SCAN relaxed the cells to zero pressure, though a cube keeps a shear stress of about 1 GPa, and aged them: it put a vacancy (neutral, and +2) or a proton at each O, or a hydride beside each metal atom, relaxed, undid that and relaxed again, and kept any form that was over 0.04 eV lower with no O–O or metal–metal bond. A wider search can still find lower ones. A sputtered or ALD film isn't made so, and its structure may differ.", "known_errors": "Against PySCF's r²SCAN with all electrons in 11 small molecules, the gradients at In, Ga and Zn were on average 10 to 12% too small with the usual potentials, and 2 to 4% with semicore ones, which free the next s and p shells. With either they were about 4% too small at O, and 3% too large at H. In four cells of amorphous InGaZnO₄, semicore potentials raised In's by 10%, Ga's by 9% and Zn's by 4%. No value here is corrected for that. In five defects' cells with the usual potentials, a cutoff of 600 eV or four k-points moved an element's in r²SCAN by under 1% on average. No larger cell was tried, and no second code has repeated a film.", "lab_check": "Against seven measured couplings of Zn, Ga and O in crystalline oxides and hydroxides, r²SCAN's median miss was 20%, which misses our bar of 15%, LAK's 20% and HSE06's 18%. r²SCAN's were 20 to 26% too small at three Ga, 43% at the one Zn, and up to 17% too large at three O. With semicore potentials, which we tried afterwards, its median miss was 18%. We found none at In or H, or in a film.", "series": "Quadrupole couplings: oxygen vacancies in amorphous In–Ga–Zn oxide (In:Ga:Zn = 5:1:3)", "cell": {"name": "cell 3, site 114", "atoms_with_no_defect": "In40 Ga8 Zn24 O96", "side_Å": 12.96, "film's_density_g/cm³": 6.31}, "charge": "+2", "metals_about_the_vacant_site_in_the_perfect_film": "In3", "atoms_within_4_Å_of_the_defect_or_described_below,_by_their_numbers_in_this_cell,_xyz_in_Å": "the vacant site: 0.00 0.00 0.00; In 7: 2.05 0.34 0.43; O 154: 1.39 0.74 -1.53; In 26: -0.35 -0.17 -2.38; O 141: 0.79 0.01 2.30; In 11: -1.26 -0.26 2.10; O 78: -1.94 -1.52 0.65; O 107: -1.30 1.81 1.43; O 132: -1.84 1.25 -1.78; O 103: 2.34 -1.77 0.70; Ga 47: -2.28 2.11 -0.16; O 101: 0.87 -1.88 -2.46; O 81: 2.07 2.21 1.38; Zn 57: 0.33 3.21 1.43; In 29: 2.10 -2.84 -1.10; O 123: -0.76 3.64 -0.19; O 121: -0.36 -2.57 2.73; In 31: 1.62 -1.83 2.95; In 20: -1.08 -3.56 1.02; O 150: -3.76 0.98 0.40", "nuclei": [{"nucleus": "¹⁷O of atom 141", "is": "the most changed O within 4 Å", "neighbours_(and_how_many_O_each_metal_has)": "In at 2.07 Å (5 O), In at 2.12 Å (6 O), In at 2.23 Å (5 O), In at 2.28 Å (5 O)", "from_the_defect_Å": 2.43, "in_the_perfect_film": "In at 2.06 Å (6 O), In at 2.07 Å (5 O), In at 2.08 Å (5 O)", "moved_from_there_Å": 0.68, "in_the_perfect_film_in_r²SCAN": {"C_Q_MHz": 4.73, "η": 0.3}, "C_Q_MHz": {"r²SCAN": 1.64, "LAK": 1.65, "HSE06": -1.64}, "η": {"r²SCAN": 0.85, "LAK": 0.64, "HSE06": 0.98}}, {"nucleus": "¹¹⁵In of atom 11", "is": "the most changed metal within 4 Å", "neighbours": "O at 2.04, 2.07, 2.11, 2.17 and 2.56 Å; nearest metal Ga at 3.22 Å", "from_the_defect_Å": 2.47, "in_the_perfect_film": "O at 2.03, 2.07, 2.12, 2.12 and 2.24 Å; nearest metal Ga at 3.16 Å", "moved_from_there_Å": 0.42, "in_the_perfect_film_in_r²SCAN": {"C_Q_MHz": -159, "η": 0.66}, "C_Q_MHz": {"r²SCAN": 302, "LAK": 297, "HSE06": 319}, "η": {"r²SCAN": 0.31, "LAK": 0.3, "HSE06": 0.31}}], "other_atoms_within_4_Å": {"columns": "the atom (and its neighbours), its distance from the defect in Å, C_Q in MHz in the perfect film in r²SCAN, the same here in r²SCAN, LAK and HSE06, and η here in r²SCAN", "rows": ["In 7 (5 O) 2.12 -215 -130 -129 -135 0.40", "O 154 (In3, was In3Zn) 2.19 3.21 6.39 6.00 6.67 0.33", "In 26 (5 O, was 6 O) 2.41 255 225 220 236 0.39", "O 78 (In2Ga) 2.54 4.15 3.38 3.19 3.50 0.61", "O 107 (In2GaZn) 2.65 -2.51 3.03 2.95 3.13 0.49", "O 132 (InGaZn, was In2GaZn) 2.85 -2.75 4.80 4.50 5.01 0.56", "O 103 (In3Zn) 3.02 3.47 3.82 3.57 4.02 0.23", "Ga 47 (5 O) 3.11 -11.0 -11.1 -11.3 -11.5 0.24", "O 101 (In2Zn2) 3.21 -2.53 -2.52 -2.27 -2.76 0.89", "O 81 (In3Zn) 3.32 1.60 -1.28 -1.13 -1.40 0.90", "Zn 57 (5 O) 3.52 21.0 19.9 20.4 20.0 0.55", "In 29 (5 O) 3.70 -84 85 84 87 0.88", "O 123 (In2GaZn) 3.73 2.72 -2.09 -1.95 -2.25 0.89", "O 121 (In4, was In3) 3.77 4.85 -2.03 -1.85 -2.19 0.77", "In 31 (6 O) 3.83 -274 -270 -268 -286 0.68", "In 20 (6 O) 3.86 241 218 216 229 0.53", "O 150 (InGaZn) 3.90 4.85 5.79 5.38 6.02 0.32"]}, "run_times": ["r²SCAN ground state, with core levels and field gradients, in VASP, 2 runs (167 to 168 atoms): 543 to 643 s each on 16 vCPUs (Intel Xeon).", "LAK ground state, with core levels and field gradients, in VASP (167 atoms): 895 s on 16 vCPUs (AMD EPYC).", "HSE06 ground state, with core levels and field gradients, in VASP (167 atoms): 3,608 s on 16 vCPUs (AMD EPYC)."]}